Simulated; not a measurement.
{"formula": "K3La(PO4)2", "space_group": "P2_1/m", "property": "band gap", "method": {"name": "HSE06, without phonons or spin–orbit coupling, but for the values that name the coupling", "program": "dft"}, "notes": ["HSE06's band edges were sought on its k-mesh, at points where the ground state's bands lie at or near their edges, and where its own levels pointed to a narrower gap. So a place that symmetry doesn't fix is usually taken from those bands, and is only rough.", "Coordinates of k are in the reciprocal axes of the conventional cell."], "structure": {"cell": {"a": 7.483, "b": 5.66, "c": 9.66, "beta": 90.86}, "sites": [["K", "2e", 0.0095, 0.25, 0.1898], ["K", "2e", 0.3003, 0.25, 0.9165], ["K", "2e", 0.8614, 0.25, 0.5956], ["La", "2e", 0.5081, 0.25, 0.2931], ["P", "2e", 0.2971, 0.25, 0.5749], ["P", "2e", 0.7394, 0.25, 0.9153], ["O", "2e", 0.2149, 0.25, 0.4268], ["O", "2e", 0.5027, 0.25, 0.5609], ["O", "2e", 0.6827, 0.25, 0.0689], ["O", "2e", 0.9419, 0.25, 0.9013], ["O", "4f", 0.2376, 0.0268, 0.6536], ["O", "4f", 0.3403, 0.5275, 0.1566]], "relaxed_in": "r²SCAN", "starting_structure": "a calculated one from the Materials Project"}, "values": {"band_gap_eV": 6.83, "gap_type": "indirect, but nearly direct", "valence_top_at": "near k = (0, 0.43, 0.5)", "conduction_bottom_at": "Γ", "least_direct_gap_eV": 6.84, "least_direct_gap_at": "Γ", "band_gap_with_spin_orbit_eV": 6.77}, "ground_state": {"method": "r²SCAN", "program": "dft", "energy_above_hull_meV_per_atom": 0, "band_gap_eV": 5.29, "magnetic_order": "none"}, "notes_on_the_results": {"notes": ["The gap with spin–orbit coupling is HSE06's, less the 0.06 eV that the coupling takes from the gap in r²SCAN on this structure."], "on_the_method": {"known_error": "In our tests on 19 crystals other than halides to which it gave over 6 eV, HSE06 missed the measured gap, mostly an edge of absorption, by 0.65 eV on average, and was usually too narrow."}}, "run_times": {"this_property": ["HSE06 single point with band energies (28 atoms, 18 k-points, bands at 8 k-points): 32 s on 16 vCPUs (AMD EPYC).", "r²SCAN+SOC single point with band energies (28 atoms, 24 k-points, with a search for the band edges over many further k-points): 27 s on 16 vCPUs (AMD EPYC).", "Together these used 16 vCPU-minutes.", "Of these, the runs added for a study of the band edges with spin–orbit coupling (methods run: r²SCAN+SOC) used 7.2 vCPU-minutes.", "A calculation may also rest on runs that weren't added for it."]}}